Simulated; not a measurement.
{"fragment": "CHCHCHCHCCHCHCH", "formula": "C8H7", "face": "θ-CuAl₂(001)", "about": "Part of a network of reactions for the thermal atomic layer deposition of CuAl2 on itself. The slab was cut from the crystal at rev-vdW-DF2's lattice (a = 6.044, c = 4.870 Å), and is 7.1 Å thick, with its lowest 55% of atoms held and Al outermost. In rev-vdW-DF2 it had the lowest surface energy of 29 endings of 9 low-index faces that aren't polar, each in its smallest cell, at chemical potentials midway between those of the film's equilibria with its two neighbouring solids. In rev-vdW-DF2's tests of this slab with Cl, CO and an adatom, a finer k-mesh than the energies' moved an energy of adsorption by up to 0.07 eV (5.8%), a wider cell (where the site was the same) by 0.02 eV (1.8%), and more held layers by 0.10 eV (8.0%), where the percentages are of those energies' mean size. The film is taken to be this form of the crystal, though it may grow in another, or be amorphous.", "method": "Plane-wave PAW DFT. rev-vdW-DF2 made the structures and vibrations, from starts that learned potentials proposed, and r²SCAN+rVV10, optB88-vdW and RPBE are single points on those structures. optB88-vdW is close kin to rev-vdW-DF2, so their agreement shows little, and RPBE has no dispersion, so it binds large fragments too weakly. A star marks what is adsorbed. Each fragment is alone in its cell on a clean face, where a film that grows is crowded and rough. Energies are electronic, with no zero-point energy unless they say so. The slab is Al64Cu24, with its lowest 48 atoms held, in a cell of 1.46 nm² by 25 Å, with a dipole correction. Its k-mesh is 3×3 for structures and 3×3 for energies, which are extrapolated from a Gaussian smearing of 0.2 eV. Each energy had a search for lower electronic states. rev-vdW-DF2's also tested for a magnet, and the other methods have spin only where it found one. Free molecules and solids were relaxed in rev-vdW-DF2 too, in cells and meshes of their own, and each method has one cutoff for them and the slab. Atoms count as bonded within 1.22 times the sum of their covalent radii plus 0.1 Å, and hollows of different stacking aren't told apart. Wavenumbers are with the slab held still, so by the reduced mass the stretch of a bond to one of its atoms is too low, by up to about half where that atom is much the lighter.", "search": "The learned potential PET-MAD relaxed 112 starts, which were made by docking it at random sites. It then tried 96 changes to the lowest. Another learned potential relaxed 144 more starts. DFT relaxed 5 of the proposed structures.", "known_errors": ["Against 9 binding energies of H, O and small molecules on Ru, Rh and Ir, derived from measurements, the mean absolute error was 0.33 eV (29% of the mean size) in rev-vdW-DF2, 0.49 (43%) in r²SCAN+rVV10, 0.33 (29%) in optB88-vdW and 0.29 (25%) in RPBE. In rev-vdW-DF2, all of them were too strong. RPBE's error is mostly that of NH₃ and two alkanes, which it binds too weakly or not at all. In rev-vdW-DF2, 7 differences between them of over 0.2 eV (0.61 on average) were 25% off, and 100% had the right sign. So rev-vdW-DF2 missed our pass mark (0.2 eV and 25%, with differences under 50% off and 85% right in sign). Trends between faces are barely tested. No measured case had a halogen, a precursor or a large ligand, or was on Mo or a compound.", "A random 75 early fragments were searched again, about three times as hard and from another seed. In rev-vdW-DF2 that found a state over 0.1 eV lower (3% of a mean formation energy) in 6 of them, by at most 0.8 eV. The larger ones among them had had about 50 to 65 starts on PET-MAD, where later ones have 112."], "first_starts_that_became_something_else_on_PET-MAD": {"cyclo[C(CHCHCH)CHCHCHCH]*": 4, "cyclo[CCHCHCHCHCHCHCH]*": 3, "cyclo[C(CHCHCHCH)CHCHCH]*": 2, "cyclo[CCHCHCH(CH)CHCHCH]*": 1, "others": 6}, "formation_energy_eV": {"reaction": "8 CH4(g) → CHCHCHCHCCHCHCH* + 12.5 H2(g)", "rev-vdW-DF2": 8.75, "r²SCAN+rVV10": 9.62, "optB88-vdW": 8.53, "RPBE": 10.89, "range": "2.36 eV, 25% of their mean size (1.09 eV without RPBE)", "signs": "agree"}, "in_rev-vdW-DF2": {"bonded": "C to 2 Al (×2); C to 1 Al (×2)", "bonds_to_the_slab_Å": {"C1–Al(s)": [2.02, 2.03], "C7–Al(s)": [2.01], "C10–Al(s)": [2.13], "C14–Al(s)": [2.02, 2.14]}, "own_bonds_Å": {"C1–C3": 1.47, "C3–C5": 1.37, "C5–C7": 1.45, "C7–C8": 1.38, "C8–C10": 1.48, "C10–C12": 1.42, "C12–C14": 1.44}, "bader_charge_e": -3.65, "bader_charges_e": {"C1": -1.28, "C3": -0.04, "C5": -0.04, "C7": -0.64, "C8": -0.06, "C10": -0.45, "C12": -0.04, "C14": -1.17}, "work_function_eV": {"clean": 4.06, "with_it": 3.98}, "largest_move_of_a_slab_atom_Å": 0.4, "poses_and_their_eV_above_it_on_the_structures_mesh": [["C to 2 Al (×2); C to 1 Al (×2)", 0.0], ["C to 2 Al (×2); C to 1 Al (×3)", 0.22], ["C to 2 Al; C to 1 Al (×5)", 0.27], ["C to 2 Al (×3); C to 1 Al (×2)", 0.29]], "structure_Å": "C1 0.00 0.00 1.51; H2 0.73 0.79 1.80; C3 -0.34 -0.77 2.71; H4 0.26 -0.48 3.59; C5 -1.22 -1.79 2.96; H6 -1.22 -2.16 3.99; C7 -2.20 -2.40 2.09; C8 -3.05 -3.35 2.60; H9 -2.87 -3.70 3.63; C10 -4.25 -3.89 1.93; H11 -4.99 -3.13 1.63; C12 -4.83 -5.15 2.21; H13 -4.30 -5.78 2.94; C14 -5.96 -5.75 1.54; H15 -6.40 -6.58 2.13; Al(s) 0.97 -1.03 0.05; Al(s) -1.15 1.00 0.18; Al(s) -2.09 -2.02 0.12; Al(s) -3.94 -4.01 -0.17; Al(s) -5.12 -6.89 -0.06; Al(s) -7.18 -4.84 0.21"}, "run_times": ["a search for a fragment's poses with the learned potential PET-MAD (103 atoms): 1,114 s on 16 vCPUs (Intel Xeon).", "relaxations with a learned potential, and not DFT (103 atoms): 31 s on one shared H100.", "rev-vdW-DF2 relaxation of a slab, 6 runs (88 to 103 atoms): 45 to 571 s each on 16 vCPUs (AMD EPYC, Intel Xeon).", "rev-vdW-DF2 single point on a slab, with a search for lower electronic states, 3 runs (88 to 103 atoms): 29 to 313 s each on 16 vCPUs (AMD EPYC).", "r²SCAN+rVV10 single point on a slab, with a search for lower electronic states, 2 runs (88 to 103 atoms): 112 to 656 s each on 16 vCPUs (AMD EPYC, Intel Xeon).", "optB88-vdW single point on a slab, with a search for lower electronic states, 2 runs (88 to 103 atoms): 32 to 85 s each on 16 vCPUs (AMD EPYC, Intel Xeon).", "RPBE single point on a slab, with a search for lower electronic states, 2 runs (88 to 103 atoms): 34 to 62 s each on 16 vCPUs (AMD EPYC, Intel Xeon).", "rev-vdW-DF2 force constants of an adsorbate by finite differences in the DFT code, 3 runs (103 atoms): 1,206 to 1,934 s each on 16 vCPUs (AMD EPYC, Intel Xeon)."]}